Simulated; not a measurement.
{"formula": "Gd4C2Cl3", "space_group": "Pnma", "property": "magnetic ground state among collinear orders", "method": {"name": "r²SCAN", "program": "dft", "known_error": "On compounds whose moments are Gd's in our tests, it told rightly whether a magnet has a net moment or is an antiferromagnet in 74 of 88, and gave a net moment to 14 of the 68 antiferromagnets. Its competing phases and elements may have used any of our builds. Put on one zero, their energies agreed within 0.13 meV per atom in nine of ten, but about one magnetic run in fifty ended in another state."}, "notes": ["The moments are spins alone, and a site's is that within a sphere whose radius is about 0.4 of its atom's shortest bond.", "A label such as Gd1 counts that element's sites, in the structure's order.", "Without a U, r²SCAN can turn an insulating oxide or halide with moments into a metal.", "r²SCAN can choose the wrong magnetic order in a metal."], "caution": "Some of these results are doubtful; see the notes after them.", "values": {"magnetic_order": "antiferromagnetic", "kind_of_order_is_decided_in_this_method": false, "net_moment_μB_per_formula_unit": 0.0, "site_moments_μB": {"Gd1": [6.98, -6.98], "Gd2": [6.99, -6.99], "Gd3": [7.04, -7.04], "Gd4": [6.95, -6.95], "C1": [0.2, -0.2], "C2": [0.21, -0.21]}, "list_of_orders": [{"order": "the ground state's order (spins opposed in none of the Gd1–Gd2 pairs at 3.36 Å, none of the Gd1–Gd3 pairs at 3.49 Å, none of the Gd2–Gd3 pairs at 3.52 Å, all of the Gd4–Gd4 pairs at 4.53 Å, none of the Gd1–Gd2 pairs at 5.58 Å and all of the Gd1–Gd4 pairs at 6.04 Å)", "energy_meV_per_magnetic_atom": -1.1}, {"order": "parallel spins", "energy_meV_per_magnetic_atom": 0}, {"order": "spins opposed in none of the Gd1–Gd2 pairs at 3.36 Å, 1/4 of the Gd1–Gd3 pairs at 3.49 Å, 1/4 of the Gd2–Gd3 pairs at 3.52 Å, 1/4 of the Gd4–Gd4 pairs at 4.53 Å, half of the Gd1–Gd2 pairs at 5.58 Å and half of the Gd1–Gd4 pairs at 6.04 Å", "energy_meV_per_magnetic_atom": 0.4}, {"order": "spins opposed in none of the Gd1–Gd2 pairs at 3.36 Å, all of the Gd1–Gd3 pairs at 3.49 Å, none of the Gd2–Gd3 pairs at 3.52 Å, none of the Gd4–Gd4 pairs at 4.53 Å, all of the Gd1–Gd2 pairs at 5.58 Å and all of the Gd1–Gd4 pairs at 6.04 Å", "energy_meV_per_magnetic_atom": 6.5}]}, "structure": {"cell": {"a": 10.66, "b": 3.691, "c": 19.867}, "sites": [["Gd", "4c", 0.1014, 0.25, 0.1672], ["Gd", "4c", 0.1246, 0.25, 0.3357], ["Gd", "4c", 0.1369, 0.25, 0.7562], ["Gd", "4c", 0.1393, 0.25, 0.9275], ["C", "4c", 0.3644, 0.25, 0.3488], ["C", "4c", 0.3874, 0.25, 0.7494], ["Cl", "4c", 0.3616, 0.25, 0.1452], ["Cl", "4c", 0.3782, 0.25, 0.5471], ["Cl", "4c", 0.3881, 0.25, 0.9452]], "relaxed_in": "r²SCAN", "starting_structure": "a calculated one from the Materials Project"}, "ground_state": {"method": "r²SCAN", "program": "dft", "energy_above_hull_meV_per_atom": 0}, "notes_on_the_results": {"notes": ["By their coarse meshes of k-points, the list's energies can be several meV off.", "The magnetic order is undecided, since the lowest states are too close to rank with confidence. One of them has a net moment of 28.8 μB per formula unit, and the values are for another. Spins are parallel out to 3.81 Å, and opposed in all of the Gd4–Gd4 pairs at 4.53 Å and in all of the Gd1–Gd4 pairs at 4.78 Å. The pairs that Cl bridges at over 140° are Gd–Cl–Gd at 5.58 Å (163°), all parallel; and Gd–Cl–Gd at 6.04 Å (179°), all opposed.", "This is the lowest state found from 80 collinear starts. The list's distances and energies, per Gd, are from rougher runs with fewer k-points, on the structure relaxed from parallel spins. With the full k-points, and relaxed only where that promised a gain, this state lies 0.8 meV per Gd below parallel spins. Relaxing this order promised next to no gain, so its structure is the one to which the parallel start relaxed. The list leaves out further states, from +1.5 up."]}}